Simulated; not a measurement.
{"formula": "CeSi", "space_group": "Pnma", "property": "relaxed structure and ground state", "method": {"name": "r²SCAN", "program": "dft", "in_general": "The crystal is relaxed with density functional theory in a plane-wave PAW code, using r²SCAN, a meta-GGA functional, with spin. DFT starts from a learned potential's guess (PET-MAD or PET-OMat) where that lies near the starting structure, and from the starting structure too where the guess goes far. A few collinear magnetic orders are tried wherever a moment survives, and the relaxation keeps the starting symmetry unless such an order lowers it. All this is at 0 K, for perfectly ordered crystals, without zero-point energy, spin–orbit coupling, a Hubbard U or long-range dispersion forces."}, "notes": ["r²SCAN leaves the 4f electron of trivalent Ce at the Fermi level, which can make an insulator a metal. A partly filled 4f shell has several states in r²SCAN, and a calculation can end in one that is up to 0.1 eV per atom above the lowest."], "caution": "Some of these results are doubtful; see the notes after them.", "structure": {"cell": {"a": 8.281, "b": 3.962, "c": 5.962}, "sites": [["Ce", "4c", 0.1795, 0.25, 0.1147], ["Si", "4c", 0.0334, 0.25, 0.6149]], "relaxed_in": "r²SCAN", "starting_structure": "a measured one from the Crystallography Open Database", "before_relaxation": {"space_group": "Pnma", "cell": {"a": 8.3, "b": 3.955, "c": 5.952}, "sites": [["Ce", "4c", 0.1794, 0.25, 0.113], ["Si", "4c", 0.0336, 0.25, 0.6205]]}}, "values": {"volume_Å3_per_atom": 24.45, "density_g_per_cm3": 5.71, "formation_energy_eV_per_atom": -0.743, "cohesive_energy_eV_per_atom": 5.06, "band_gap_eV": 0.0, "magnetic_order": "ferromagnetic", "net_spin_moment_μB_per_formula_unit": 1.46, "largest_atomic_spin_moment_μB": 1.09}, "measured": ["Measured at an unlisted temperature: a = 8.300 Å, b = 3.955 Å and c = 5.952 Å (Schobinger-Papamantellos and Buschow, Journal of Magnetism and Magnetic Materials 130, 242, 1994; COD 1528027). The relaxed volume is 0.1% larger. In the measured cell, the relaxed fractional coordinates put every atom within 0.04 Å of its measured place."], "notes_on_the_results": {"notes": ["Relaxed CeSi: space group Pnma, 8 atoms in the primitive cell, 24.45 Å³ per atom, 5.71 g/cm³", "Neighbours: Ce has 7 Si at 3.09 to 3.23 Å and 8 Ce (4 at 3.76, 2 at 3.83 and 2 at 3.96 Å). Si has 2 Si at 2.47 Å (107° apart) and 7 Ce at 3.09 to 3.23 Å.", "Formation energy: −0.743 eV per atom, from fcc Ce (space group Fm-3m) and Si (space group Fd-3m).", "Cohesive energy: 5.06 eV per atom, from free atoms. The elements' own are Ce 3.97, Si 4.67. The calculated values leave out spin–orbit coupling, which lowers the cohesive energy of this crystal by 0.01 eV per atom, to 5.05. That estimate has only the changes in the elements' own cohesive energies.", "Magnetism: undecided, since the lowest states are too close to rank with confidence. One has opposed spins and no net moment, and the results here are for another, which is ferromagnetic, with a net moment of 1.46 μB per formula unit (μ₀M = 0.348 T). The moments within atomic spheres, whose radii are about 0.4 of each atom's shortest bond and so grow with it, are Ce 1.09 μB.", "No state is clearly lower than this one, of those found from 15 collinear starts. On the structure relaxed from parallel spins, rougher runs with fewer k-points give the states these energies in meV per Ce, by the share of Ce–Ce pairs that are opposed: half at 3.76 Å, none at 3.83 Å and half at 4.44 Å, −2.0; parallel, 0; half at 3.76 Å, 1/4 at 3.83 Å and 1/4 at 4.44 Å, +2.3; half at 3.76 Å, half at 3.83 Å and none at 4.44 Å, +9.7; all at 3.76 Å, none at 3.83 Å and all at 4.44 Å, +17.0. With each relaxed and with the full k-points, the lowest of them lies 1.9 meV per Ce below this state, which is too little to count. The list leaves out further states, from +12.4 up.", "Band gap (r²SCAN): none, so it is a metal. The density of states at the Fermi level, averaged over about 0.1 eV, is 1.15 per eV per atom. Its spin polarisation is 16%, in favour of the majority spin."]}, "run_times": {"this_calculation": ["r²SCAN single point, 13 runs (8 atoms): from 26 s (168 k-points, light settings) to 2.6 min (168 k-points, spin-polarised, light settings) on 4 vCPUs (AMD EPYC), summing to 18 min.", "r²SCAN single point, 11 runs (spin-polarised): from 36 s (16 atoms, 90 k-points, light settings) to 30 min (16 atoms, 216 k-points) on 16 vCPUs (AMD EPYC), summing to 67 min.", "r²SCAN relaxation (8 atoms, 210 k-points, spin-polarised, 5 steps): 72 s on 16 vCPUs (AMD EPYC).", "r²SCAN relaxation, 2 runs (16 atoms, spin-polarised): 16 min (120 k-points, 5 steps) and 36 min (216 k-points, 7 steps) on 32 vCPUs (AMD EPYC).", "r²SCAN single point, with its SCF unconverged (32 atoms, 56 k-points, spin-polarised, light settings): 3.9 min on 16 vCPUs (AMD EPYC).", "r²SCAN relaxation, with its SCF unconverged, 2 runs (16 atoms, spin-polarised): 3.2 min (120 k-points) and 4.8 min (216 k-points) on 16 vCPUs (AMD EPYC).", "r²SCAN single point with band energies (8 atoms, 432 k-points, bands at 212 k-points, spin-polarised): 2.0 min on 16 vCPUs (AMD EPYC).", "Together these used 51 vCPU-hours."]}}